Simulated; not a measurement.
{"formula": "SrIn2USe4", "space_group": "P2/m", "property": "effective masses", "method": {"name": "r²SCAN+rVV10 without spin–orbit coupling or phonons, as the bare bands' conductivity masses, averaged over each edge's carriers at 300 K", "program": "The DFT code and BoltzTraP2 26.3.1", "known_error": "We have no test on magnets or on f bands, whose masses depend strongly on the functional."}, "notes": ["A carrier's mass is the harmonic mean over directions.", "The distance to the next band is the least at one k-point, among the states within 0.1 eV of the edge.", "The moments are held in their order, which a real crystal may have lost at 300 K. Another order, even of nearly the same energy, can halve or double a heavy mass.", "In reality an actinide's 5f bands are much changed by spin–orbit coupling and by correlation, which are left out, so the figures for any edge that is made of them are only a rough guide.", "The remaining notes are on the crystal's structure and ground state.", "A partly filled 5f shell has several states in r²SCAN, and a calculation can end in one that is up to 0.1 eV per atom above the lowest, with another gap and another ranking of the magnetic orders.", "The ground state's moments on uranium are the spins alone, without the orbital moments that spin–orbit coupling brings. The real moments on uranium, and their order, may be quite different, or they may vanish.", "r²SCAN puts the filled 5f levels of uranium too high and the empty ones too low, so the real gap may be much wider than r²SCAN's.", "With spin–orbit coupling a gap in r²SCAN+rVV10 is usually too narrow, so it needn't be nearer the real one than the gap without.", "r²SCAN+rVV10 can choose the wrong magnetic order, or give one to a crystal that really has none."], "caution": "Some of these results are doubtful; see the notes after them.", "structure": {"cell": {"a": 7.396, "b": 4.284, "c": 7.96, "beta": 107.95}, "sites": [["Sr", "1a", 0, 0, 0], ["In", "1f", 0, 0.5, 0.5], ["In", "1g", 0.5, 0, 0.5], ["U", "1e", 0.5, 0.5, 0], ["Se", "2m", 0.2815, 0, 0.7846], ["Se", "2n", 0.268, 0.5, 0.219]], "relaxed_in": "r²SCAN+rVV10", "starting_structure": "a calculated one from the Alexandria database"}, "values": {"electron_mass_mₑ": 2.6, "electron_masses_by_direction_mₑ": {"at 6° from a": 1.8, "along b": 1.8, "at 6° from the normal to the ab plane": 21}, "electron_density_of_states_mass_mₑ": 2.4, "effective_density_of_conduction_states_at_300_K_per_cm3": 9e+19, "distance_to_the_next_conduction_band_of_its_spin_eV": 0.18, "hole_mass_mₑ": 0.87, "hole_masses_by_direction_mₑ": {"normal to the ab plane": 0.59, "along b": 0.77, "along a": 2.2}, "hole_density_of_states_mass_mₑ": 0.94, "effective_density_of_valence_states_at_300_K_per_cm3": 2.3e+19, "distance_to_the_next_valence_band_of_its_spin_eV": 0.0}, "ground_state": {"method": "r²SCAN+rVV10", "program": "dft", "energy_above_hull_meV_per_atom": 109, "magnetic_order": "antiferromagnetic"}, "notes_on_the_results": {"notes": ["The gap of these bands, 0.39 eV, is well under HSE06's, 0.93, so their edges may be other states than the real ones, or have other shapes.", "The magnetic cell is twice as large as the crystal's primitive cell. That folds the bands, so the next band can be the same one, brought from another wavevector."]}, "run_times": {"this_property": ["r²SCAN+rVV10 single point with band energies, 6 runs (16 atoms, 80 k-points, spin-polarised): from 86 s (bands at 39 k-points) to 4.0 min (bands at 320 k-points) on 16 vCPUs (Intel Xeon), summing to 17 min.", "BoltzTraP2, band interpolation and Boltzmann transport (16 atoms, 14 bands, 682 irreducible k-points): 27 s on 4 vCPUs (AMD EPYC).", "Together these used 4.5 vCPU-hours."]}}